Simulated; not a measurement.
{"formula": "YSc12In3", "space_group": "P4/mmm", "property": "electric field gradients and quadrupole couplings", "method": {"name": "r²SCAN", "program": "dft", "known_error": "In our tests on 74 crystals, none a known magnet or with a U, 83 quadrupole couplings lay typically 10% from the measured ones, but small ones can be far off, and in four salts with nearly degenerate d orbitals Fe's Mössbauer splittings were mostly 1.6 to 3 times too large."}, "notes": ["The gradients are for atoms at rest. Vzz is the tensor's principal value of largest size. A coupling is the size of eQVzz/h, for the isotope's tabulated quadrupole moment Q (Stone, IAEA, INDC(NDS)-0833, 2021). A site's number counts its element's sites in the structure's order.", "Spin–orbit coupling is left out, which can move the gradients at and beside In. In our tests it moved some heavy elements' by next to nothing, and Bi's in Bi₂Se₃ by over half.", "The gradients are those of the magnetic state, whose order, uneven filling of the orbitals or slight distortion can give a site a gradient or an asymmetry that the structure's symmetry forbids. Where it makes a site's atoms differ, the largest is given. An NQR line leaves out the hyperfine field of that order, which would split it.", "The remaining notes are on the crystal's structure and ground state.", "r²SCAN can give a metal moments that are too large, or that the real one lacks, and can choose the wrong order."], "caution": "Some of these results are doubtful; see the notes after them.", "structure": {"cell": {"a": 4.6, "c": 18.265}, "sites": [["Y", "1a", 0, 0, 0], ["Sc", "1c", 0.5, 0.5, 0], ["Sc", "1d", 0.5, 0.5, 0.5], ["Sc", "2h", 0.5, 0.5, 0.2585], ["Sc", "4i", 0, 0.5, 0.1332], ["Sc", "4i", 0, 0.5, 0.378], ["In", "1b", 0, 0, 0.5], ["In", "2g", 0, 0, 0.2556]], "relaxed_in": "r²SCAN", "starting_structure": "a calculated one from the Alexandria database"}, "values": {"sites": {"Y": {"Vzz_1e21_V_per_m2": 4.11, "asymmetry": 0.0}, "Sc1": {"Vzz_1e21_V_per_m2": -0.63, "asymmetry": 0.0, "isotope": "45Sc", "quadrupole_coupling_size_MHz": 3.33, "highest_NQR_line_MHz": 0.714}, "Sc2": {"Vzz_1e21_V_per_m2": -1.9, "asymmetry": 0.0, "isotope": "45Sc", "quadrupole_coupling_size_MHz": 10.1, "highest_NQR_line_MHz": 2.17}, "Sc3": {"Vzz_1e21_V_per_m2": -1.61, "asymmetry": 0.0, "isotope": "45Sc", "quadrupole_coupling_size_MHz": 8.57, "highest_NQR_line_MHz": 1.84}, "Sc4": {"Vzz_1e21_V_per_m2": -1.12, "asymmetry": 0.36, "isotope": "45Sc", "quadrupole_coupling_size_MHz": 5.98, "highest_NQR_line_MHz": 1.26}, "Sc5": {"Vzz_1e21_V_per_m2": -1.51, "asymmetry": 0.33, "isotope": "45Sc", "quadrupole_coupling_size_MHz": 8.03, "highest_NQR_line_MHz": 1.7}, "In1": {"Vzz_1e21_V_per_m2": 0.35, "asymmetry": 0.0, "Vzz_axis": "along c", "isotope": "115In", "quadrupole_coupling_size_MHz": 6.49, "highest_NQR_line_MHz": 1.08}, "In2": {"Vzz_1e21_V_per_m2": 3.06, "asymmetry": 0.0, "Vzz_axis": "along c", "isotope": "115In", "quadrupole_coupling_size_MHz": 57.0, "highest_NQR_line_MHz": 9.51}}}, "ground_state": {"method": "r²SCAN", "program": "dft", "energy_above_hull_meV_per_atom": 54, "magnetic_order": "antiferromagnetic", "kind_of_order_is_decided_in_this_method": false}, "notes_on_the_results": {"notes": ["At In1, a coarser mesh of k-points changes the gradient by 11%.", "By Löwdin's projections, In1's p orbital along the axis of Vzz holds 1.00 electrons, and the two across it 1.02 each on average; In2's p orbital along the axis of Vzz holds 0.99 electrons, and the two across it 1.03 each on average. These counts move charge from anions to cations, so they compare only between sites with like neighbours, and to about 0.03 electron. In our tests an imbalance of under 0.2 electron followed the gradient poorly.", "At Y, Sc1, Sc2, Sc3, Sc4 and Sc5, a coarser mesh of k-points may change the gradient by up to a quarter, or by 0.04 × 10²¹ V/m² where it is small.", "The remaining notes are on the crystal's structure and ground state.", "The magnetic order is undecided, since the lowest states are too close to rank with confidence."]}, "run_times": {"this_property": ["r²SCAN single point with electric field gradients, 2 runs (32 atoms, spin-polarised): 86 s (128 k-points) and 1.7 min (98 k-points) on 16 vCPUs (AMD EPYC).", "r²SCAN single point (32 atoms, 288 k-points, spin-polarised): 3.4 min on 16 vCPUs (AMD EPYC).", "Together these used 1.8 vCPU-hours."]}}